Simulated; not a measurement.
{"material": "amorphous SiO₂/largely crystalline HfO₂ with an oxide layer of 75% Sr and 25% Sc", "family": "dipole layers between amorphous silica and largely crystalline hafnia", "design": {"dopant": "Sc", "codopant": "Sr", "share": 75}, "added_cations_1e14_per_cm2": {"Sc": 1.81, "Sr": 5.44}, "method": "Learned potentials made this structure. NEP89 quenched the two films, and PET-MAD relaxed them, and then, with every mass set to 25 u, melted the middle of the stack at 5000 K, held it at 3200 K for 4.5 ps, cooled it to 1400 K in 9 ps and then to 100 K, and relaxed it. r²SCAN at 500 eV (PAW, Γ point, dipole correction) then relaxed it for up to 12 steps, towards 0.12 eV/Å. Atoms tagged 0 stayed where the potentials put them, and those tagged 2 moved as one body. The undoped stacks' and crystalline oxides' values were calculated beforehand in the DFT code, with the same PAW files. A threshold shift is the vacuum step of a blank, which is the same stack with a layer of HfO₂, less this stack's.", "check_against_measurements": "This method missed its check: for six elements, differences between mean shifts were 0.32 V off, where 0.25 was allowed and predicting no change gives 0.44. That supports a large change's direction, and not its size. The other quantities are unchecked. Measured with Sc alone, in other stacks: −0.05 V for a whole film of its oxide, with fixed charge taken out (Adachi et al., ECS Transactions 11(4), 157, 2007). Measured with Sr alone, in other stacks: the most negative of five caps of unknown dose (Kirsch et al., Applied Physics Letters, 2008), whose shifts were 0.25 to 0.6 V in size (Sivasubramani et al., VLSI Symposium 2007).", "limits": "There is no silicon channel, gate metal or fixed charge, and the layer was put at the interface by hand. The potentials have no explicit long-range electrostatics. PET-MAD's energies favour large dipoles more than r²SCAN's do, so it probably exaggerates differences between layers. The slab's free faces can set its gap. The melt's height is fixed by an assumed volume for each oxide, which the added thickness mostly repeats.", "note": "This is one small glass. Its step scatters from glass to glass by 0.6 to 1.2 V, depending on the layer, so only the mean of many is a prediction. A state's shares are as the DFT code divides it among the atoms, and another division would give other shares.", "zero_of_the_shifts": "The blank only adds HfO₂ to HfO₂, which should shift nothing, yet its vacuum step lies 0.26 ± 0.05 V from that of the stack with no layer, for an unknown cause. So the zero of these shifts is unsure by about that much, and those from the blank were mostly more negative than the measured ones.", "threshold_shift_of_all_cells_V": {"mean": -0.955, "standard_error": 0.077, "cells": 127, "mean_from_the_stack_with_no_layer": -0.691}, "r2SCAN": {"vacuum_step_hafnia_less_silica_eV": -0.7, "slab_gap_eV": 3.633, "highest_filled_state_shares": {"O": 0.94, "Si": 0.01, "Hf": 0.02, "Sc": 0.0, "Sr": 0.02}, "lowest_empty_state_shares": {"O": 0.6, "Si": 0.2, "Hf": 0.02, "Sc": 0.13, "Sr": 0.06}, "threshold_shift_V": -0.266, "largest_force_left_eV_per_angstrom": 0.076, "dopants": {"Sc": {"effective_coordination_number": 4.25, "oxygen_bond_angstrom": 2.038, "share_of_its_oxygens_on_Si": 0.8, "share_of_its_oxygens_on_Hf": 0.1}, "Sr": {"effective_coordination_number": 5.09, "oxygen_bond_angstrom": 2.526, "share_of_its_oxygens_on_Si": 0.64, "share_of_its_oxygens_on_Hf": 0.45}}, "Si_O_Si_bridges": 40, "oxygens_on_one_Si": 18, "O_O_bonds": 0}, "HSE06_on_that_structure": {"vacuum_step_hafnia_less_silica_eV": -0.784, "slab_gap_eV": 4.678}, "structure_from_the_learned_potentials": {"cell_angstrom": [10.5, 10.5, 29.0], "elements": "O Si Si Si O O O Si O O O O O O O Si O O Si Si O O Si O O Si O O Si O Si O Si O Si O O O Si O O O O O Si Si O O O Si O O O O Si O O Si O O O O O Si O Si O Si Si Si O O O O Hf O O O Hf Hf O Hf O Hf Hf O O Hf O O O O Hf O O O O Hf Hf O O O Hf O O Hf O O O O Hf O Hf Hf O O Hf Hf Hf O O O O O O O O O Hf O O Hf Hf Hf Hf O O O O Hf O O O O O Sc O Sr Sc Sr Sr Sr O O O Sr O Sr O O O", "tags": "00010101100101010011101101110001011110000001000010010101011110101100010112121211111222221212111212222222112122211212121121221211112122121122211111111111111111111", "positions_angstrom": [[7.743, 0.365, 5.792], [9.655, 6.299, 8.411], [7.18, 1.645, 6.667], [8.603, 6.93, 11.315], [1.966, 5.513, 5.994], [2.72, 3.978, 9.886], [10.245, 7.582, 7.626], [1.937, 9.091, 10.557], [0.79, 2.543, 11.098], [6.762, 8.245, 5.598], [7.498, 1.3, 8.245], [0.802, 10.254, 10.939], [8.402, 5.485, 7.76], [7.148, 9.122, 13.889], [0.429, 5.288, 8.332], [8.643, 9.355, 13.328], [3.124, 0.401, 7.018], [3.268, 7.054, 7.756], [2.194, 7.631, 18.279], [2.126, 3.539, 11.271], [9.748, 9.104, 14.513], [9.973, 4.476, 6.04], [5.685, 5.499, 11.17], [5.906, 3.983, 10.719], [5.882, 6.712, 7.585], [0.965, 6.517, 12.053], [8.806, 8.332, 12.079], [7.228, 10.288, 10.39], [1.796, 0.036, 7.888], [5.55, 1.588, 6.468], [4.544, 6.226, 8.343], [1.24, 7.565, 10.836], [3.195, 3.532, 8.435], [9.104, 6.878, 9.8], [9.875, 10.009, 15.921], [8.686, 0.6, 15.848], [9.425, 9.252, 17.299], [1.057, 1.199, 8.783], [6.973, 10.341, 8.794], [4.412, 6.795, 5.458], [4.245, 4.676, 7.961], [9.366, 8.758, 5.606], [4.045, 2.17, 8.544], [9.779, 6.005, 12.06], [7.913, 9.271, 6.187], [8.308, 4.665, 6.363], [7.144, 5.593, 5.559], [2.264, 9.379, 8.934], [3.109, 2.818, 12.275], [2.872, 6.86, 6.179], [5.365, 10.351, 8.436], [4.849, 6.355, 9.979], [7.734, 9.245, 7.835], [3.159, 9.245, 11.546], [6.051, 6.814, 5.973], [9.211, 1.276, 10.341], [7.751, 3.126, 6.337], [7.916, 1.208, 11.486], [5.05, 5.284, 12.666], [4.742, 8.658, 14.461], [6.108, 0.075, 15.869], [1.903, 3.441, 7.423], [0.849, 0.137, 15.924], [0.908, 4.65, 6.9], [1.422, 4.912, 11.838], [6.111, 9.039, 15.198], [0.64, 10.018, 6.917], [0.274, 8.526, 6.426], [4.538, 0.976, 7.586], [0.296, 1.132, 10.243], [1.712, 7.989, 5.788], [8.687, 0.351, 12.734], [4.775, 2.714, 14.395], [2.246, 5.767, 21.721], [10.059, 2.322, 19.358], [10.219, 2.272, 21.514], [8.898, 7.609, 19.327], [2.247, 9.268, 21.724], [4.778, 2.245, 19.428], [4.554, 5.804, 19.449], [0.878, 3.963, 19.888], [7.304, 3.962, 18.049], [8.927, 0.421, 19.305], [3.712, 9.266, 23.121], [6.377, 0.524, 22.019], [7.492, 2.275, 21.722], [4.964, 5.773, 21.537], [6.377, 7.521, 22.019], [6.054, 7.438, 19.871], [5.007, 0.52, 23.494], [8.343, 5.686, 17.743], [7.823, 4.024, 23.538], [10.25, 9.277, 19.311], [6.11, 3.952, 19.755], [1.006, 2.272, 17.818], [7.489, 9.273, 21.724], [6.516, 3.641, 16.152], [3.712, 2.266, 23.121], [8.969, 2.272, 23.102], [10.261, 7.522, 23.468], [7.821, 0.524, 23.537], [10.218, 5.771, 21.514], [3.711, 5.767, 23.119], [4.964, 9.272, 21.538], [0.99, 7.411, 19.609], [2.194, 0.646, 17.693], [2.564, 7.516, 23.537], [0.862, 0.597, 19.864], [2.564, 4.017, 23.537], [5.008, 7.518, 23.494], [1.132, 0.517, 22.002], [2.522, 4.401, 16.035], [9.895, 5.684, 19.311], [1.132, 4.017, 21.999], [6.153, 1.876, 17.908], [2.564, 0.516, 23.542], [2.142, 4.084, 18.043], [8.969, 5.771, 23.101], [4.988, 1.813, 16.136], [6.075, 0.629, 20.035], [10.263, 4.018, 23.47], [8.817, 4.006, 19.648], [10.26, 0.521, 23.47], [5.008, 4.02, 23.495], [5.741, 5.797, 17.848], [4.965, 2.274, 21.538], [3.691, 8.051, 18.936], [6.678, 7.842, 16.138], [5.075, 9.416, 19.498], [3.726, 0.404, 19.058], [2.247, 2.265, 21.723], [7.204, 7.348, 18.081], [1.132, 7.518, 21.999], [8.968, 9.271, 23.102], [7.736, 0.533, 17.709], [7.491, 5.772, 21.722], [10.298, 3.629, 14.065], [1.538, 9.292, 18.239], [7.822, 7.521, 23.536], [6.377, 4.022, 22.02], [10.217, 9.271, 21.514], [0.41, 5.164, 17.723], [2.019, 7.502, 16.641], [8.655, 2.437, 17.733], [1.387, 7.012, 13.481], [9.907, 3.848, 12.241], [3.616, 3.969, 19.597], [2.399, 8.949, 14.692], [5.16, 3.04, 12.36], [5.414, 9.411, 11.971], [0.588, 5.85, 15.513], [8.124, 2.513, 14.616], [8.32, 2.781, 12.101], [6.637, 9.359, 18.237], [3.669, 2.504, 17.605], [4.85, 5.387, 15.328], [3.314, 0.628, 15.969], [2.026, 2.512, 14.665], [2.778, 5.989, 18.499], [6.319, 1.359, 12.055], [7.083, 6.422, 11.426]]}, "structure_after_r2SCAN": {"cell_angstrom": [10.5, 10.5, 29.0], "elements": "O Si Si Si O O O Si O O O O O O O Si O O Si Si O O Si O O Si O O Si O Si O Si O Si O O O Si O O O O O Si Si O O O Si O O O O Si O O Si O O O O O Si O Si O Si Si Si O O O O Hf O O O Hf Hf O Hf O Hf Hf O O Hf O O O O Hf O O O O Hf Hf O O O Hf O O Hf O O O O Hf O Hf Hf O O Hf Hf Hf O O O O O O O O O Hf O O Hf Hf Hf Hf O O O O Hf O O O O O Sc O Sr Sc Sr Sr Sr O O O Sr O Sr O O O", "tags": "00010101100101010011101101110001011110000001000010010101011110101100010112121211111222221212111212222222112122211212121121221211112122121122211111111111111111111", "positions_angstrom": [[7.743, 0.365, 5.792], [9.655, 6.299, 8.411], [7.18, 1.645, 6.667], [8.566, 6.935, 11.269], [1.966, 5.513, 5.994], [2.691, 4.017, 9.846], [10.245, 7.582, 7.626], [1.852, 9.079, 10.531], [0.747, 2.527, 11.043], [6.762, 8.245, 5.598], [7.498, 1.3, 8.245], [0.7, 10.229, 10.886], [8.402, 5.485, 7.76], [7.151, 9.057, 13.6], [0.429, 5.288, 8.332], [8.661, 9.33, 13.134], [3.124, 0.401, 7.018], [3.268, 7.054, 7.756], [2.361, 7.458, 17.92], [2.07, 3.53, 11.202], [9.781, 8.958, 14.251], [9.973, 4.476, 6.04], [5.678, 5.5, 11.102], [5.938, 4.018, 10.582], [5.882, 6.712, 7.585], [0.914, 6.497, 11.922], [8.86, 8.392, 11.838], [7.267, 10.225, 10.359], [1.796, 0.036, 7.888], [5.55, 1.588, 6.468], [4.544, 6.226, 8.343], [1.169, 7.542, 10.696], [3.195, 3.532, 8.435], [9.063, 6.834, 9.768], [9.886, 9.651, 15.767], [8.615, 0.138, 15.851], [9.676, 8.569, 16.954], [1.057, 1.199, 8.783], [6.973, 10.341, 8.794], [4.412, 6.795, 5.458], [4.245, 4.676, 7.961], [9.366, 8.758, 5.606], [4.045, 2.17, 8.544], [9.725, 6.019, 12.04], [7.913, 9.271, 6.187], [8.308, 4.665, 6.363], [7.144, 5.593, 5.559], [2.264, 9.379, 8.934], [3.094, 2.805, 12.145], [2.872, 6.86, 6.179], [5.365, 10.351, 8.436], [4.83, 6.407, 9.961], [7.734, 9.245, 7.835], [3.023, 9.242, 11.58], [6.051, 6.814, 5.973], [9.162, 1.338, 10.295], [7.751, 3.126, 6.337], [7.879, 1.216, 11.454], [5.006, 5.236, 12.554], [4.78, 8.485, 14.171], [6.04, -0.07, 15.562], [1.903, 3.441, 7.423], [0.794, -0.072, 15.803], [0.908, 4.65, 6.9], [1.321, 4.894, 11.706], [6.138, 8.899, 14.909], [0.64, 10.018, 6.917], [0.274, 8.526, 6.426], [4.538, 0.976, 7.586], [0.241, 1.13, 10.209], [1.712, 7.989, 5.788], [8.704, 0.375, 12.677], [4.715, 2.663, 14.183], [2.437, 5.61, 21.312], [10.187, 2.19, 18.946], [10.41, 2.114, 21.105], [9.024, 7.427, 19.108], [2.438, 9.11, 21.314], [4.847, 2.15, 19.067], [4.737, 5.681, 19.072], [1.021, 3.788, 19.504], [7.404, 3.904, 17.648], [9.145, 0.211, 18.878], [3.904, 9.109, 22.712], [6.568, 0.366, 21.61], [7.684, 2.117, 21.313], [5.156, 5.615, 21.128], [6.568, 7.364, 21.61], [6.238, 7.292, 19.482], [5.199, 0.363, 23.085], [8.535, 5.574, 17.343], [8.014, 3.866, 23.129], [10.394, 9.022, 18.927], [6.238, 3.832, 19.39], [1.041, 2.185, 17.379], [7.681, 9.115, 21.315], [6.733, 3.609, 15.751], [3.904, 2.108, 22.712], [9.161, 2.114, 22.693], [10.453, 7.364, 23.06], [8.012, 0.367, 23.128], [10.409, 5.613, 21.105], [3.903, 5.609, 22.71], [5.156, 9.114, 21.129], [1.158, 7.206, 19.249], [2.213, 0.514, 17.432], [2.756, 7.358, 23.128], [1.068, 0.503, 19.406], [2.756, 3.859, 23.128], [5.199, 7.36, 23.085], [1.324, 0.359, 21.593], [2.586, 4.313, 15.71], [10.021, 5.538, 18.975], [1.324, 3.859, 21.59], [6.151, 1.912, 17.512], [2.755, 0.358, 23.133], [2.255, 3.963, 17.686], [9.161, 5.613, 22.692], [4.951, 1.629, 15.797], [6.351, 0.494, 19.547], [10.454, 3.861, 23.061], [8.945, 3.863, 19.259], [10.451, 0.364, 23.06], [5.199, 3.862, 23.086], [5.937, 5.664, 17.484], [5.157, 2.116, 21.129], [3.858, 7.859, 18.618], [6.766, 7.687, 15.78], [5.205, 9.244, 19.106], [3.905, 0.246, 18.691], [2.438, 2.108, 21.314], [7.425, 7.226, 17.693], [1.323, 7.36, 21.59], [9.16, 9.113, 22.693], [7.63, 0.49, 17.643], [7.683, 5.614, 21.313], [10.357, 3.579, 13.904], [1.729, 9.097, 17.966], [8.014, 7.364, 23.127], [6.568, 3.865, 21.611], [10.409, 9.114, 21.105], [0.554, 5.058, 17.406], [2.197, 7.366, 16.293], [8.702, 2.294, 17.369], [1.426, 6.985, 13.307], [9.818, 3.842, 12.138], [3.752, 3.85, 19.243], [2.457, 8.898, 14.393], [5.178, 3.012, 12.216], [5.348, 9.313, 11.783], [0.588, 5.817, 15.262], [8.43, 2.281, 14.683], [8.225, 2.766, 12.124], [6.744, 9.179, 17.832], [3.647, 2.317, 17.297], [4.879, 5.353, 15.077], [3.289, 0.495, 15.628], [2.031, 2.426, 14.444], [2.964, 5.835, 18.108], [6.258, 1.31, 11.887], [7.045, 6.454, 11.412]]}, "run_times": ["melt and quench of 2 cells with the learned potential PET-MAD, 64 runs (161 atoms): 1,983 to 5,101 s each on 4 vCPUs (AMD EPYC, Intel Xeon).", "r²SCAN relaxation, 127 runs (161 atoms): 94 to 748 s each on 16 vCPUs (AMD EPYC, Intel Xeon).", "HSE06 single point, 4 runs (161 atoms): 388 to 964 s each on 16 vCPUs (AMD EPYC, Intel Xeon)."]}